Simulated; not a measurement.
{"formula": "Cs2RbFe(CN)6", "space_group": "P2_1/c", "property": "refractive index and optical absorption", "method": {"name": "r²SCAN by independent particles, moved to HSE06's gap, without excitons, local fields, phonons or spin–orbit coupling", "program": "dft", "known_error": "We have no test on magnets, and in our tests on 54 other crystals with direct gaps over 1.2 eV, it missed the refractive index measured below the gap by 3% on average."}, "notes": ["HSE06 can open a false gap in a magnetic chalcogenide, pnictide or intermetallic compound of V, Cr, Fe, Co or Ni that is really a metal, or make a real gap far too wide: in one of our tests three times the measured one.", "The onsets share the error of HSE06's gap. In our tests on 44 magnetic insulators of 3d metals, HSE06 missed the measured gap, mostly an edge of absorption, by 0.7 eV on average, and was usually too wide.", "The remaining notes are on the crystal's structure and ground state.", "r²SCAN can choose the wrong magnetic order, or give one to a crystal that really has none."], "caution": "Some of these results are doubtful; see the notes after them.", "values": {"refractive_index_at_long_wavelengths": 1.57, "electronic_permittivity": 2.46, "refractive_index_at_589_nm": 1.59, "refractive_index_at_589_nm_by_polarisation": {"along b": 1.58, "at 14° from c": 1.59, "at 20° from a": 1.6}, "birefringence_at_long_wavelengths": 0.015, "birefringence_at_589_nm": 0.015, "abbe_number": 41, "onset_of_direct_absorption_at_1_per_μm_eV": 3.18, "onset_above_band_gap_eV": 0.06, "onset_of_direct_absorption_at_10_per_μm_eV": 4.78, "direct_absorption_at_589_nm_per_μm": 0, "efficiency_of_an_ideal_solar_cell_0.5_μm_thick_by_direct_absorption_percent": 0.5}, "structure": {"cell": {"a": 7.829, "b": 8.257, "c": 13.516, "beta": 123.98}, "sites": [["Cs", "4e", 0.2185, 0.0758, 0.743], ["Rb", "2a", 0, 0, 0], ["Fe", "2d", 0.5, 0, 0.5], ["C", "4e", 0.2646, 0.1184, 0.4688], ["C", "4e", 0.3322, 0.6915, 0.9496], ["C", "4e", 0.4227, 0.0269, 0.3395], ["N", "4e", 0.1183, 0.1884, 0.4473], ["N", "4e", 0.228, 0.6937, 0.4187], ["N", "4e", 0.377, 0.0479, 0.2423]], "relaxed_in": "r²SCAN", "starting_structure": "a calculated one from the Materials Project"}, "ground_state": {"method": "r²SCAN", "program": "dft", "energy_above_hull_meV_per_atom": 94, "magnetic_order": "ferromagnetic", "kind_of_order_is_decided_in_this_method": false}, "notes_on_the_results": {"notes": ["Every transition is moved up by 2.18 eV, which makes the least direct gap 3.15 eV, as in HSE06. The band gap in HSE06 is 3.12 eV, and without phonons nothing is absorbed between the two.", "The transition across r²SCAN's least direct gap, at Γ, is forbidden or nearly so: its Kane energy 2|p|²/m is under 0.01 eV. No transition at that point up to 3.0 eV higher has a mean Kane energy of 1 eV.", "The polarisations' onsets lie close together: their spread, from where one reaches 1 per μm to where all do, is 0.02 eV.", "Up to 10 eV, the mean ε₂, smoothed, has 6 peaks, of which the lowest in energy and the most prominent are 0.60 at 4.8 eV, 1.2 at 5.7 eV, 3.4 at 8.2 eV and 2.8 at 9.5 eV.", "Sunlight (AM1.5G) offers 1.3 mA/cm² above the band gap of 3.12 eV, of which a film 500 nm thick on a mirror, with no reflection at its front, absorbs 0.2. With only the radiative loss of a perfect absorber with that gap, a film's efficiency would be 0.5%. That is as uncertain as the absorption near the edge.", "The shift exceeds the gap that it corrects, so the strength of the absorption near the edge is uncertain. Where that absorption is strong, the index is uncertain too, even at long wavelengths. In a magnet one shift for all transitions is crude, and those within an ion's own shell, which colour many such crystals, are missing.", "The remaining notes are on the crystal's structure and ground state.", "The magnetic order is undecided, since the lowest states are too close to rank with confidence. The spins lie 7.8 Å or more apart and hardly couple, so they would be paramagnetic at all but the lowest temperatures.", "The gap depends on the order: in r²SCAN and on the same k-points, another state, with opposed spins and no net moment, has a gap that is 0.05 eV wider.", "Without a U, the gap in r²SCAN of a compound with moments on an open d shell can be several times too narrow."]}, "run_times": {"this_property": ["HSE06 single point with band energies (32 atoms, 12 k-points, bands at 7 k-points, spin-polarised): 97 s on 32 vCPUs (AMD EPYC).", "r²SCAN single point with independent-particle optics, 2 runs (32 atoms, 72 k-points, spin-polarised): 2.4 min (1 k-point for the optics, 56 empty bands) and 38 min (145 empty bands) on 16 vCPUs (AMD EPYC).", "Together these used 12 vCPU-hours."]}}